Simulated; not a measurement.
{"formula": "YGaO3", "space_group": "C2/c", "property": "large polarons", "method": {"name": "r²SCAN, by Fröhlich's model and Feynman's solution of it, from the band masses, the Born charges and the vibrations at Γ", "program": "dft", "known_error": "In our tests on six simple semiconductors and halides, the electrons' coupling lay within 20% of the value that follows from measurements in five (listed by Devreese, arXiv:cond-mat/0004497) and was half of it in CuCl (whose measured phonon we took from memory), and holes, edges of d or f bands and compounds of Pb, Bi or Po weren't tested."}, "notes": ["Masses are in electron masses, at the polar phonons' energy from each band edge, and α is the Fröhlich coupling. The model leaves out short-range forces, which can trap a carrier whatever its α.", "Here k is in the reciprocal vectors of the cell that is given.", "The remaining notes are on the crystal's structure and ground state.", "Another structure of this formula, one from the Materials Project in space group P6_3cm, lies 17 meV per atom below the crystal.", "The gap in r²SCAN is typically 20 to 30% too narrow, by our tests."], "caution": "The crystal's structure or ground state is in some doubt; see the notes after the results.", "structure": {"cell": {"a": 10.177, "b": 9.454, "c": 5.655, "beta": 101.61}, "sites": [["Y", "4e", 0, 0.0973, 0.25], ["Y", "4e", 0, 0.6925, 0.25], ["Ga", "8f", 0.2041, 0.4068, 0.2843], ["O", "8f", 0.1115, 0.1013, 0.6377], ["O", "8f", 0.1196, 0.258, 0.1169], ["O", "8f", 0.1442, 0.4416, 0.5726]], "relaxed_in": "r²SCAN", "starting_structure": "a calculated one from the Alexandria database"}, "values": {"electron_frohlich_coupling": 1.92, "electron_polaron_binding_meV": 128, "electron_polaron_mass_m_e": 0.63, "hole_frohlich_coupling": 4.83, "hole_polaron_binding_meV": 335, "hole_polaron_mass_m_e": 11, "mean_longitudinal_polar_phonon_meV": 65}, "ground_state": {"method": "r²SCAN", "program": "dft", "energy_above_hull_meV_per_atom": 55, "magnetic_order": "none"}, "notes_on_the_results": {"notes": ["ε∞ is 3.60 and ε₀ is 12.4, and 1/ε∞ − 1/ε₀, as a mean over directions, is 0.197. The longitudinal polar modes that screen most lie between 29 and 93 meV. One mean stands for them only roughly.", "Electrons, at Γ: the conductivity mass is 0.44, and α uses ⟨√m⟩² = 0.43. Summed over the polar modes, α is 1.92, and with a mean phonon of 65 meV the length √(ħ/2mω) is 11.7 Å. The polaron is bound by 128 meV, and its mass is 0.63.", "Holes, at the zone-boundary point k = (1, 0, 0): the conductivity mass is 2.6, and α uses ⟨√m⟩² = 2.7. Summed over the polar modes, α is 4.83, and with a mean phonon of 65 meV the length √(ħ/2mω) is 4.7 Å. The polaron is bound by 335 meV, and its mass is 11. With the band's anisotropy, the coupling adds to the polaron's mass, to first order, as α = 5.44 would in a round band. By direction and band, the masses run from about 1.3 to 5.1 or more, so one mass stands for them only roughly. So heavy a carrier, with so short a length, may really be a small polaron, which this model doesn't describe.", "Each band within 0.12 eV of an edge is calculated out to 0.4 Å⁻¹ from it, and interpolated smoothly between the calculated directions. The conductivity mass is from the carriers' mean squared speed in those bands, by Boltzmann's weights. Their kT is set to two fifths of the phonons' energy, so that a parabolic band's current would be carried at that energy.", "For the coupling and the range of masses, a band is taken as a parabola in each direction, which understates α and the polaron's mass where it flattens further out. Where it doesn't reach the phonons' energy, the parabola is fitted where it comes nearest to that, and is rough. In the coupling, a split-off band counts by its Boltzmann factor at 300 K, or is left out if it's over 0.04 eV away and flat in some direction. A polaron's mass is the conductivity mass times the factor that Feynman's whole solution gives for the ellipsoid that best fits its band.", "The remaining notes are on the crystal's structure and ground state.", "Another structure of this formula, one built by analogy in space group Pnma, lies 24 meV per atom below the crystal."]}, "run_times": {"this_property": ["r²SCAN DFPT Γ-point phonons, permittivity and Born charges with their ground state (20 atoms, 36 k-points, further k-points of its own for the field's response): 32 s on 16 vCPUs (AMD EPYC).", "r²SCAN single point with band energies, 2 runs (20 atoms, 36 k-points, bands at 105 k-points): 10 to 15 s each on 16 vCPUs (AMD EPYC).", "Together these used 15 vCPU-minutes."]}}